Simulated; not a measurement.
{"formula": "Pt3Bi2Se2", "space_group": "I2_13", "property": "phonon spectrum", "method": {"name": "harmonic phonons by finite displacements in r²SCAN", "program": "Our DFT code for the forces and phonopy 4.13 for the interpolation, with our own scripts for the force constants and sums", "known_error": "In our tests of r²SCAN, 11 of 136 crystals with a measured structure had an imaginary mode, and in 7 crystals whose lowest mode was at 20i to 73i cm⁻¹, VASP's lay within 9 cm⁻¹ of it."}, "notes": ["The force constants are from frozen waves at 3 distinct wavevectors, on a superlattice that is at least 14 Å across. The softest waves were calculated again with more k-points.", "The electrons are smeared by 0.15 eV, which weakens any anomaly that comes from the Fermi surface.", "The zone's boundary is listed only where a wave doubles the cell.", "In a metal an imaginary mode can depend on the functional: in our test on a compound without moments, one of about 70i cm⁻¹ in r²SCAN was a real 75 in PBEsol.", "The k-points can move a metal's low modes far: in our tests a denser mesh raised one by half in one metal, and made a large imaginary one real in another.", "The dispersion's lines are in the reciprocal axes of the conventional cell, and run from Γ up to the wave that doubles the primitive cell. A point with * is interpolated, which is least sure for the lowest branches, and can make a real mode imaginary.", "A negative frequency is an imaginary one.", "The vibrations are calculated without spin–orbit coupling, which can shift them with such heavy atoms."], "caution": "Some of these results are doubtful; see the notes after them.", "structure": {"cell": {"a": 8.608}, "sites": [["Pt", "12b", 0.2969, 0, 0.25], ["Bi", "8a", 0.0173, 0.0173, 0.0173], ["Se", "8a", 0.2821, 0.2821, 0.2821]], "relaxed_in": "r²SCAN", "starting_structure": "a calculated one from the Materials Project"}, "values": {"has_imaginary_modes": true, "most_imaginary_frequency_cm-1": -13, "most_imaginary_at": "H", "highest_frequency_cm-1": 223, "optical_frequencies_at_gamma_cm-1": [15, 15, 15, 43, 43, 43, 46, 46, 54, 54, 54, 57, 75, 75, 75, 83, 87, 87, 87, 98, 98, 98, 107, 107, 111, 111, 111, 200, 200, 205, 205, 205, 214, 214, 214, 220, 220, 220, 223], "frequencies_at_zone_boundary_cm-1": {"H": [-13, -13, 14, 31, 31, 31, 33, 47, 47, 47, 51, 51, 51, 58, 58, 71, 72, 72, 72, 84, 84, 84, 107, 107, 107, 110, 110, 115, 115, 115, 195, 195, 195, 208, 208, 208, 212, 212, 217, 220, 220, 220], "N": [18, 20, 25, 29, 32, 35, 39, 45, 49, 51, 54, 56, 57, 59, 60, 65, 68, 68, 72, 83, 84, 89, 100, 106, 108, 108, 108, 108, 113, 115, 194, 197, 198, 201, 207, 212, 215, 216, 219, 221, 222, 222]}, "dispersion_cm-1": {"(ζ, 0, 0)": {"ζ = 0": [0, 0, 0, 15, 15, 15, 43, 43, 43, 46, 46, 54, 54, 54, 57, 75, 75, 75, 83, 87, 87, 87, 98, 98, 98, 107, 107, 111, 111, 111, 200, 200, 205, 205, 205, 214, 214, 214, 220, 220, 220, 223], "ζ = 1/2*": [-5, 12, 19, 21, 34, 38, 41, 45, 46, 49, 51, 51, 54, 58, 59, 63, 71, 74, 74, 81, 86, 90, 101, 103, 107, 108, 110, 111, 111, 114, 196, 197, 198, 204, 207, 212, 213, 215, 218, 220, 220, 222], "ζ = 1": [-13, -13, 14, 31, 31, 31, 33, 47, 47, 47, 51, 51, 51, 58, 58, 71, 72, 72, 72, 84, 84, 84, 107, 107, 107, 110, 110, 115, 115, 115, 195, 195, 195, 208, 208, 208, 212, 212, 217, 220, 220, 220]}, "(ζ, ζ, 0)": {"ζ = 0": [0, 0, 0, 15, 15, 15, 43, 43, 43, 46, 46, 54, 54, 54, 57, 75, 75, 75, 83, 87, 87, 87, 98, 98, 98, 107, 107, 111, 111, 111, 200, 200, 205, 205, 205, 214, 214, 214, 220, 220, 220, 223], "ζ = 1/4*": [10, 12, 19, 21, 27, 34, 40, 42, 45, 48, 51, 53, 55, 56, 58, 69, 74, 74, 76, 82, 86, 90, 98, 103, 104, 108, 109, 110, 111, 112, 197, 199, 200, 203, 207, 213, 215, 215, 219, 220, 221, 223], "ζ = 1/2": [18, 20, 25, 29, 32, 35, 39, 45, 49, 51, 54, 56, 57, 59, 60, 65, 68, 68, 72, 83, 84, 89, 100, 106, 108, 108, 108, 108, 113, 115, 194, 197, 198, 201, 207, 212, 215, 216, 219, 221, 222, 222]}, "(ζ, ζ, ζ)": {"ζ = 0": [0, 0, 0, 15, 15, 15, 43, 43, 43, 46, 46, 54, 54, 54, 57, 75, 75, 75, 83, 87, 87, 87, 98, 98, 98, 107, 107, 111, 111, 111, 200, 200, 205, 205, 205, 214, 214, 214, 220, 220, 220, 223], "ζ = 1/2*": [26, 26, 32, 32, 34, 34, 46, 46, 46, 46, 53, 53, 56, 56, 66, 66, 68, 68, 83, 83, 84, 84, 97, 97, 108, 108, 110, 110, 115, 115, 195, 195, 198, 198, 209, 209, 217, 217, 220, 220, 222, 222], "ζ = 1": [-13, -13, 14, 31, 31, 31, 33, 47, 47, 47, 51, 51, 51, 58, 58, 71, 72, 72, 72, 84, 84, 84, 107, 107, 107, 110, 110, 115, 115, 115, 195, 195, 195, 208, 208, 208, 212, 212, 217, 220, 220, 220]}}, "density_of_states": {"bin_width_cm-1": 20, "percent_of_modes": [4, 11, 19, 11, 9, 17, 0, 0, 0, 7, 15, 6], "percent_imaginary": 0.2}, "mean_frequency_cm-1": null, "zero_point_energy_meV_per_atom": null, "vibrational_entropy_J_per_K_mol_atoms": null, "isochoric_heat_capacity_J_per_K_mol_atoms": null}, "ground_state": {"method": "r²SCAN", "program": "our DFT code", "energy_above_hull_meV_per_atom": 22, "magnetic_order": "none"}, "notes_on_the_results": {"notes": ["There are imaginary modes at 1 of the 3 wavevectors that were calculated. The lowest calculated mode is 13i cm⁻¹ at H. It has 60% of its kinetic energy on Pt and 33% on Bi. Pt moves furthest. So the crystal, as calculated, would probably distort at 0 K, unless zero-point motion prevents it. Heat can make such a structure stable, which harmonic phonons can't show.", "The sums over the modes don't count as values, since they need every mode to be real. With every imaginary mode, which is 0.2% of all, taken as a real one of the same size, the sums over the zone give a mean frequency of 108 cm⁻¹, a zero-point energy of 20.1 meV per atom, and at 298 K an entropy of 48.0 and a heat capacity of 24.2 J/(K·mol of atoms). The lowest gap in the spectrum runs from 116 to 194 cm⁻¹.", "The remaining notes are on the crystal's structure and ground state.", "Learned potentials relaxed some other structures of this formula and put them higher, and DFT didn't calculate them, so one may still be lower."]}, "run_times": {"this_property": ["Our DFT code, r²SCAN single point (14 atoms, 256 k-points): 26 s on 4 vCPUs (AMD EPYC).", "Our DFT code, r²SCAN single point, 59 runs: from 29 s (14 atoms, 256 k-points) to 9.8 min (28 atoms, 432 k-points) on 16 vCPUs, summing to 3.4 h.", "phonopy, phonon spectrum and thermal properties from given force constants (14 atoms): 2 s on 4 vCPUs (AMD EPYC).", "phonopy, phonon density of states from given force constants (14 atoms): 2 s on 4 vCPUs (AMD EPYC).", "phonopy, phonon dispersion from given force constants (14 atoms): 2 s on 4 vCPUs (AMD EPYC).", "Together these used 54 vCPU-hours."]}}